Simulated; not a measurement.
{"material": "amorphous Al₀.₆Hf₀.₄O₁.₀₃N₀.₄₄ on GaN", "family": "amorphous insulators on GaN and silicon carbide", "design": {"channel": "GaN", "host": "Al", "guest": "Hf", "share": 0.4, "nitrogen": 0.3}, "what": "one cell of amorphous Al₀.₆Hf₀.₄O₁.₀₃N₀.₄₄", "formula": "Al29Hf19N21O50", "method": "Quenched from the melt with the learned potential PET-MAD, which also gave the vibrations, and relaxed with its cell in r²SCAN (our DFT code). The gap with vibrations is from one snapshot, so its difference from the gap at rest is noisy. A gap is at Γ. It passes over one filled level for every 20 anions, and up to as many empty ones that are spread over fewer than ten atoms. The optical permittivity is from r²SCAN in VASP.", "check_against_measurements": {"summary": "Barriers for holes were compared with 18 photoemission values from three groups, mostly of simple oxides on GaN. A change of insulator within one group's values was 0.63 eV off, against 1.03 eV for predicting no change, but among the metal oxides alone it was hardly better than predicting no change. Barriers for electrons failed the same check (1.6 eV off, no better than no change), and oxynitrides, the interface's own dipole and the other properties are unchecked.", "properties": {"barrier for holes": {"bar": "missed, with an error in a change of 0.63 eV, where 0.5 was allowed and predicting no change gives 1.03", "least_change_taken_as_resolved": "0.65 eV"}}, "failed": {"barrier for electrons": "an error in a change of 1.63 eV, against a bar of 0.50 and 1.60 for predicting no change"}}, "known_limit": "Against 12 measured cases on GaN and SiC, ten of this method's conduction edges were within about 0.8 eV, as often high as low. MgO's was about 3 eV too low, and that of an oxide of Al and Ti 1.5 eV too high. So a change in the barrier for electrons between insulators was no better than predicting none.", "caveats": ["By our own rule, a cell is partly crystallised if its cations' strongest Bragg peak is over half a perfect crystal's. Glassy ones have 0.15 to 0.4 of it, and some lie between.", "The hybrid's gaps of these glasses can miss those of real films by about 2 eV either way. Silica's is 9.9 eV against a measured 8.9 (Afanas'ev and Stesmans, 2000), and MgO's barriers on GaN are 2.3 eV for holes and 0.1 for electrons, against a measured 1.2 and 2.8 (Supardan and colleagues, 2019)."], "quench_ps": 13.8, "partly_crystallised": false, "density_g_cm3": 6.031, "optical_permittivity_zz": 4.025, "gap_ev": {"r2scan": 3.61, "hse06": 4.505, "dielectric_dependent_pbe0": 5.236, "dielectric_dependent_pbe0_with_vibrations": 5.043}, "cations": {"Al": {"anions_around": 4.31, "median_bond_angstrom": 1.821}, "Hf": {"anions_around": 6.053, "median_bond_angstrom": 2.156}}, "largest_force_left_ev_angstrom": 0.058, "structure_from_learned_potential": {"lattice_angstrom": [[11.325, 0.0, 0.0], [0.0, 11.325, 0.0], [0.0, 0.0, 11.325]], "sites_fractional": [["N", 0.5474, 0.6354, 0.5476], ["O", 0.2335, 0.9931, 0.0438], ["N", 0.668, 0.5544, 0.3497], ["O", 0.4329, 0.152, 0.3032], ["N", 0.0403, 0.9609, 0.5085], ["O", 0.7037, 0.9642, 0.0951], ["O", 0.3835, 0.9479, 0.8257], ["Hf", 0.1343, 0.1987, 0.7677], ["Hf", 0.2232, 0.3744, 0.5408], ["O", 0.9105, 0.9872, 0.9969], ["O", 0.8296, 0.0728, 0.4993], ["N", 0.6031, 0.7449, 0.8088], ["O", 0.1548, 0.7722, 0.787], ["N", 0.0965, 0.7773, 0.3252], ["Al", 0.5245, 0.9009, 0.7902], ["O", 0.6556, 0.3803, 0.6012], ["Al", 0.5252, 0.4603, 0.0759], ["Al", 0.0713, 0.9983, 0.9887], ["Hf", 0.0033, 0.1343, 0.5432], ["Hf", 0.7952, 0.1462, 0.3369], ["N", 0.1692, 0.2172, 0.5879], ["Hf", 0.1489, 0.635, 0.443], ["Hf", 0.3364, 0.0476, 0.1852], ["Al", 0.8342, 0.2263, 0.7802], ["Hf", 0.6489, 0.8715, 0.2832], ["Hf", 0.7603, 0.3451, 0.0164], ["Al", 0.4505, 0.247, 0.051], ["O", 0.3993, 0.959, 0.4487], ["O", 0.6803, 0.7377, 0.1515], ["Al", 0.9706, 0.2413, 0.1216], ["Al", 0.7985, 0.0779, 0.0423], ["Al", 0.1851, 0.4913, 0.7677], ["O", 0.4521, 0.0903, 0.0396], ["O", 0.5599, 0.9325, 0.6426], ["Hf", 0.1864, 0.919, 0.4147], ["Hf", 0.4865, 0.5871, 0.3873], ["Al", 0.7475, 0.5802, 0.2028], ["O", 0.9057, 0.725, 0.466], ["O", 0.4895, 0.3481, 0.1763], ["N", 0.2447, 0.7038, 0.0836], ["Hf", 0.6157, 0.6841, 0.9874], ["N", 0.0632, 0.4745, 0.5062], ["Al", 0.7056, 0.4671, 0.7285], ["N", 0.9657, 0.181, 0.7129], ["O", 0.309, 0.2232, 0.1287], ["Al", 0.6224, 0.1601, 0.857], ["O", 0.4999, 0.3991, 0.407], ["O", 0.014, 0.5657, 0.9918], ["N", 0.4943, 0.7526, 0.324], ["Hf", 0.1213, 0.7078, 0.9421], ["Al", 0.5547, 0.9718, 0.0354], ["O", 0.6031, 0.008, 0.8854], ["Al", 0.7661, 0.741, 0.7758], ["Al", 0.5932, 0.2386, 0.6368], ["N", 0.6818, 0.506, 0.0579], ["O", 0.9419, 0.3591, 0.0216], ["N", 0.9845, 0.2286, 0.3837], ["O", 0.753, 0.3049, 0.3797], ["Hf", 0.9381, 0.405, 0.3748], ["O", 0.7813, 0.1705, 0.9191], ["O", 0.2417, 0.4535, 0.1086], ["Al", 0.2493, 0.7336, 0.6744], ["Al", 0.2892, 0.0341, 0.9013], ["O", 0.3133, 0.4003, 0.708], ["O", 0.0201, 0.533, 0.7535], ["O", 0.2523, 0.5739, 0.8831], ["O", 0.7044, 0.1693, 0.7169], ["Al", 0.1422, 0.2211, 0.3215], ["Al", 0.9754, 0.5454, 0.1454], ["O", 0.0663, 0.157, 0.0327], ["N", 0.8245, 0.1887, 0.1561], ["O", 0.0926, 0.3051, 0.1951], ["O", 0.215, 0.5844, 0.6285], ["O", 0.1928, 0.0762, 0.3086], ["Hf", 0.7307, 0.651, 0.4989], ["O", 0.8437, 0.8898, 0.2721], ["Al", 0.4374, 0.3833, 0.8038], ["O", 0.2781, 0.8791, 0.2396], ["Hf", 0.4995, 0.8286, 0.5247], ["O", 0.4026, 0.7477, 0.6798], ["O", 0.5236, 0.1848, 0.5193], ["Hf", 0.1896, 0.2944, 0.0183], ["O", 0.2303, 0.7798, 0.5228], ["O", 0.504, 0.8241, 0.0105], ["O", 0.8624, 0.4509, 0.2134], ["Hf", 0.8573, 0.8274, 0.0776], ["N", 0.8909, 0.674, 0.1891], ["Al", 0.9368, 0.5313, 0.6203], ["O", 0.283, 0.1945, 0.8958], ["N", 0.7867, 0.6036, 0.6796], ["Al", 0.5191, 0.6466, 0.7103], ["N", 0.047, 0.8356, 0.0533], ["Al", 0.2109, 0.4534, 0.2607], ["O", 0.4203, 0.3899, 0.9626], ["O", 0.1369, 0.0311, 0.8445], ["N", 0.8097, 0.3875, 0.8318], ["N", 0.6884, 0.8262, 0.459], ["O", 0.6427, 0.0469, 0.3433], ["O", 0.0699, 0.5227, 0.2765], ["O", 0.2889, 0.5675, 0.3571], ["Al", 0.3126, 0.5669, 0.0273], ["Al", 0.9352, 0.7652, 0.3146], ["Al", 0.1541, 0.803, 0.1726], ["Al", 0.5009, 0.0773, 0.4191], ["O", 0.5123, 0.2515, 0.7722], ["Al", 0.9742, 0.4428, 0.8833], ["O", 0.8384, 0.4843, 0.4981], ["N", 0.1188, 0.3612, 0.8574], ["Hf", 0.4115, 0.7708, 0.1601], ["O", 0.8335, 0.8529, 0.6944], ["O", 0.4927, 0.9402, 0.1898], ["O", 0.5471, 0.5022, 0.7757], ["Hf", 0.8576, 0.8989, 0.5345], ["Al", 0.4189, 0.3044, 0.3122], ["O", 0.7973, 0.7381, 0.9352], ["N", 0.4622, 0.6052, 0.0775], ["Al", 0.6568, 0.4071, 0.4417], ["N", 0.26, 0.3326, 0.3614], ["O", 0.601, 0.2571, 0.9905]]}, "structure_after_r2scan": {"lattice_angstrom": [[11.304, -0.24, -0.022], [-0.24, 11.573, 0.082], [-0.022, 0.082, 11.091]], "sites_fractional": [["N", 0.5406, 0.6346, 0.5483], ["O", 0.2316, 0.0024, 0.0406], ["N", 0.6644, 0.5541, 0.3511], ["O", 0.4365, 0.1529, 0.3038], ["N", 0.0428, 0.9597, 0.5086], ["O", 0.7037, 0.962, 0.0985], ["O", 0.383, 0.9474, 0.8269], ["Hf", 0.1257, 0.2, 0.7754], ["Hf", 0.2207, 0.3728, 0.5406], ["O", 0.9139, 0.9888, 0.0068], ["O", 0.833, 0.0652, 0.4983], ["N", 0.6052, 0.7473, 0.8073], ["O", 0.1506, 0.7765, 0.7809], ["N", 0.0973, 0.7709, 0.3297], ["Al", 0.5232, 0.8998, 0.7904], ["O", 0.6519, 0.3864, 0.6043], ["Al", 0.518, 0.4643, 0.0738], ["Al", 0.0731, 0.9984, 0.9838], ["Hf", 0.0049, 0.1301, 0.5449], ["Hf", 0.7935, 0.1514, 0.3427], ["N", 0.1688, 0.2182, 0.5944], ["Hf", 0.1567, 0.6329, 0.446], ["Hf", 0.3385, 0.0471, 0.1859], ["Al", 0.8329, 0.2323, 0.7843], ["Hf", 0.6507, 0.8694, 0.2838], ["Hf", 0.7613, 0.3535, 0.0273], ["Al", 0.4589, 0.2464, 0.0552], ["O", 0.4019, 0.9575, 0.4435], ["O", 0.6837, 0.7377, 0.1537], ["Al", 0.9769, 0.2367, 0.1067], ["Al", 0.8008, 0.0758, 0.0459], ["Al", 0.1864, 0.4961, 0.7649], ["O", 0.4607, 0.0932, 0.0425], ["O", 0.5566, 0.9321, 0.6385], ["Hf", 0.1867, 0.9175, 0.4159], ["Hf", 0.4837, 0.5834, 0.3861], ["Al", 0.744, 0.5806, 0.2017], ["O", 0.9022, 0.7231, 0.4731], ["O", 0.4941, 0.3503, 0.1788], ["N", 0.2393, 0.7041, 0.0846], ["Hf", 0.6141, 0.687, 0.9884], ["N", 0.0633, 0.4742, 0.5056], ["Al", 0.7047, 0.4695, 0.7349], ["N", 0.9584, 0.1818, 0.7119], ["O", 0.316, 0.2204, 0.1281], ["Al", 0.6211, 0.1625, 0.8609], ["O", 0.4951, 0.3989, 0.4119], ["O", 0.0092, 0.5675, 0.9879], ["N", 0.4909, 0.7497, 0.3239], ["Hf", 0.1164, 0.7095, 0.9378], ["Al", 0.5541, 0.9718, 0.0367], ["O", 0.6027, 0.0103, 0.8847], ["Al", 0.7682, 0.741, 0.7771], ["Al", 0.5923, 0.244, 0.638], ["N", 0.6761, 0.5104, 0.0538], ["O", 0.9447, 0.3626, 0.0245], ["N", 0.9851, 0.2327, 0.3878], ["O", 0.7504, 0.3062, 0.3833], ["Hf", 0.9339, 0.4035, 0.3752], ["O", 0.7823, 0.1731, 0.9261], ["O", 0.2448, 0.4542, 0.1064], ["Al", 0.2518, 0.7364, 0.6772], ["Al", 0.2881, 0.0368, 0.8916], ["O", 0.3169, 0.4105, 0.7019], ["O", 0.0222, 0.5345, 0.7513], ["O", 0.2517, 0.5839, 0.8793], ["O", 0.7014, 0.1778, 0.7195], ["Al", 0.1411, 0.2158, 0.3202], ["Al", 0.9683, 0.5409, 0.1417], ["O", 0.068, 0.164, 0.0056], ["N", 0.8341, 0.1833, 0.1617], ["O", 0.1023, 0.2912, 0.1851], ["O", 0.2155, 0.5917, 0.6273], ["O", 0.1926, 0.075, 0.3093], ["Hf", 0.7262, 0.6501, 0.5022], ["O", 0.848, 0.8782, 0.2746], ["Al", 0.4366, 0.3808, 0.802], ["O", 0.2746, 0.8799, 0.2363], ["Hf", 0.492, 0.825, 0.5248], ["O", 0.4051, 0.7463, 0.6885], ["O", 0.5344, 0.184, 0.5152], ["Hf", 0.2049, 0.2971, 0.0144], ["O", 0.2426, 0.7821, 0.5216], ["O", 0.506, 0.8238, 0.0095], ["O", 0.8481, 0.4478, 0.2067], ["Hf", 0.8593, 0.8272, 0.082], ["N", 0.8925, 0.6681, 0.1906], ["Al", 0.9342, 0.5354, 0.6192], ["O", 0.2859, 0.1945, 0.887], ["N", 0.7865, 0.6053, 0.6838], ["Al", 0.5177, 0.6444, 0.7139], ["N", 0.048, 0.8352, 0.0485], ["Al", 0.2069, 0.4472, 0.2591], ["O", 0.4167, 0.3828, 0.9629], ["O", 0.1358, 0.0275, 0.8349], ["N", 0.811, 0.3898, 0.8354], ["N", 0.6874, 0.8215, 0.4614], ["O", 0.6446, 0.0422, 0.3432], ["O", 0.0648, 0.5074, 0.2678], ["O", 0.2867, 0.5621, 0.3548], ["Al", 0.3063, 0.5757, 0.0278], ["Al", 0.9358, 0.7569, 0.3189], ["Al", 0.151, 0.7995, 0.1726], ["Al", 0.5062, 0.0754, 0.4185], ["O", 0.5091, 0.2531, 0.7729], ["Al", 0.9774, 0.443, 0.8822], ["O", 0.8365, 0.4865, 0.4972], ["N", 0.1226, 0.3659, 0.8545], ["Hf", 0.4071, 0.7727, 0.1601], ["O", 0.8397, 0.8536, 0.6982], ["O", 0.49, 0.9384, 0.1896], ["O", 0.5474, 0.5029, 0.7819], ["Hf", 0.8601, 0.8952, 0.5336], ["Al", 0.4169, 0.3016, 0.3144], ["O", 0.7985, 0.7394, 0.9379], ["N", 0.4582, 0.6065, 0.0786], ["Al", 0.6547, 0.4078, 0.4411], ["N", 0.2584, 0.329, 0.361], ["O", 0.6053, 0.2625, 0.9907]]}, "run_times": ["r²SCAN and HSE06 on the channel's crystal in our DFT code (4 atoms): 11 s on 16 vCPUs (Intel Xeon).", "melt, quench and vibrations of the glass with PET-MAD, 6 runs (119 atoms): 1,977 to 2,906 s each on 4 vCPUs (AMD EPYC).", "r²SCAN relaxation of the glass in our DFT code, 6 runs (119 atoms): 274 to 944 s each on 16 vCPUs (Intel Xeon).", "levels of the glass in our DFT code, once with HSE06 and twice with dielectric-dependent PBE0, 6 runs (119 atoms): 588 to 888 s each on 16 vCPUs (Intel Xeon).", "melt and quench of the insulator on the channel with PET-MAD, 10 runs (300 atoms): 1,550 to 3,020 s each on 16 vCPUs (AMD EPYC).", "r²SCAN relaxation of the stack in our DFT code, 10 runs (390 atoms): 512 to 1,685 s each on 16 vCPUs (Intel Xeon)."]}